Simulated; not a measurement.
{"formula": "Zn2P2Se6", "space_group": "C2/m", "property": "relaxed structure and formation energy", "method": {"name": "r²SCAN+rVV10", "program": "dft", "known_error": "On layered crystals in our tests, it missed measured formation enthalpies by 0.08 eV per atom and volumes by 1.9% on average. Its competing phases and elements may have used one too. Put on one zero, their energies agreed within 0.13 meV per atom in nine of ten, but about one magnetic run in fifty ended in another state."}, "notes": ["A learned potential took the relaxation's first steps, and DFT finished it. No distortion of lower symmetry was looked for, except any that an order of spins or orbitals brings, so the crystal may be unstable against one.", "The hull is built from a list of measured and predicted phases of these elements, in the same method. Most of those were relaxed by a learned potential and then loosely by DFT, which in a few left the potential's cell as it was.", "A label such as Se1 counts that element's sites, in the structure's order.", "The formation energy is relative to hcp Zn, black P (measured enthalpies usually start from red P or else from white P, which lies higher) and trigonal Se.", "The gap in r²SCAN+rVV10 is typically 20 to 30% too narrow, by our tests."], "caution": "Some of these results are doubtful; see the notes after them.", "values": {"formation_energy_eV_per_atom": -0.379, "energy_above_hull_meV_per_atom": 0, "cohesive_energy_eV_per_atom": 3.05, "band_gap_eV": 1.63, "gap_is_direct": false, "least_direct_gap_eV": 1.97, "density_g_per_cm3": 4.82, "volume_Å3_per_atom": 22.98, "magnetic_order": "none", "dimensions_of_bonding": 2, "is_polar": false, "nearest_neighbours_Å": {"P–Se": 2.19, "Zn–Se": 2.66}, "neighbours": {"Zn": "6 Se (2 at 2.66 and 4 at 2.67 Å) [ZnSe₆ octahedron, angles 85 to 96°]", "P": "3 Se at 2.19 Å and 1 P at 2.22 Å", "Se1": "1 P at 2.19 Å and 2 Zn at 2.67 Å", "Se2": "1 P at 2.19 Å and 2 Zn at 2.66 and 2.67 Å"}, "shortest_distances_of_other_pairs_Å": {"Zn–Zn": 3.62}, "lowest_mixture_of_other_formulas": [{"formula": "Zn4(P2Se6)3", "space_group": "C2/m", "share_of_atoms": 0.56, "formation_energy_eV_per_atom": -0.277, "structure_is_by_analogy": true}, {"formula": "ZnSe", "space_group": "F-43m", "share_of_atoms": 0.24, "formation_energy_eV_per_atom": -0.828, "structure_is_from": "the Materials Project"}, {"formula": "P2Se3", "space_group": "P2_1/c", "share_of_atoms": 0.2, "formation_energy_eV_per_atom": -0.069, "structure_is_by_analogy": true}], "energy_above_that_mixture_meV_per_atom": -12}, "structure": {"cell": {"a": 6.274, "b": 10.868, "c": 7.045, "beta": 106.91}, "sites": [["Zn", "4g", 0, 0.1673, 0], ["P", "4i", 0.4461, 0, 0.8353], ["Se", "4i", 0.2428, 0, 0.2477], ["Se", "8j", 0.25, 0.3311, 0.2487]], "relaxed_in": "r²SCAN+rVV10", "before_relaxation": {"source": "a calculated one, made by putting other elements into a structure from the Materials Project or the Crystallography Open Database and relaxing it with the learned potential PET-OMat", "space_group": "C2/m", "cell": {"a": 6.357, "b": 11.01, "c": 7.86, "beta": 105.5}, "sites": [["Zn", "4g", 0, 0.1664, 0], ["P", "4i", 0.4515, 0, 0.8525], ["Se", "4i", 0.2367, 0, 0.224], ["Se", "8j", 0.2421, 0.3315, 0.2239]]}}, "notes_on_the_results": {"notes": ["Through its 6 Se, Zn shares edges with 3 Zn, and corners with 6 P. Through its 3 Se, P shares corners with 6 Zn.", "The strongest bonds, judged by their lengths, form layers, and the shortest contact between those is Se–Se at 3.96 Å.", "Another structure of this formula, one built by analogy with a form of MgPSe₃, in space group R-3, lies 2 meV per atom below the crystal, which counts as a tie, and has nearly the same volume.", "No moments survive from a start with parallel spins.", "The band gap is indirect, from a point near k = (0.33, 1, −0.38) to Γ. The least direct gap lies at a point near k = (0.33, 1, 0.02). Here k is in the reciprocal axes of the conventional cell."]}, "run_times": {"relaxation_and_ground_state": ["r²SCAN+rVV10 single point (10 atoms, 45 k-points, spin-polarised): 15 s on 4 vCPUs (Intel Xeon Platinum 8488C).", "r²SCAN+rVV10 relaxation (10 atoms, 45 k-points, 7 steps): 15 s on 4 vCPUs (Intel Xeon 6975P-C).", "r²SCAN+rVV10 relaxation (10 atoms, 180 k-points, 2 steps): 3 s on one H100 GPU.", "r²SCAN+rVV10 single point with band energies, 3 runs (10 atoms, 45 k-points): from 6 s (bands at 28 k-points) to 12 s (bands at 98 k-points) on 4 vCPUs, summing to 29 s.", "Together these used 3.9 vCPU-minutes and 3 s of an H100."]}}